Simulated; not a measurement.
{"material": "PdTe on Si(001)", "family": "metallic compounds on silicon and germanium", "design": {"semiconductor": "Si", "face": "(001)", "contact": "PdTe"}, "name": "PdTe on Si(001)", "semiconductor": "Si", "semiconductor_face": "(001)", "contact": "PdTe", "contact_structure": "relaxed from COD 1538227", "contact_space_group": "P6_3/mmc", "spin": "none, so any magnetic order is left out", "terminating_element": null, "segregated_element": null, "method": "Periodic cells of alternating semiconductor and contact, each with two interfaces and its own orientation of the contact, which takes the strain. The learned potential PET-MAD chose each cell's endings and arrangement. Our DFT code then relaxed all but the semiconductor's middle in r²SCAN (PAW, 480 eV). A barrier joins r²SCAN's Fermi level to the bulk's HSE06 band edges through the electrostatic potential in that middle, with spin–orbit coupling in the valence edge. It and the interface energy are means of the cell's two interfaces. The interface energy is against the bulk semiconductor and the strained contact, whose strain energy is the learned potential's, at the chemical potentials given, which are in the middle of any range that is left free, and against the pure element for any added atoms. That with no reservoir has each cell at the potentials that favour it least, of those that the two crystals allow. A relaxation has settled once its forces are under 0.12 eV/Å and the next step promises under 0.03 eV, or once they are under 0.35 eV/Å and two steps have gained under 0.03 eV.", "check_against_measurements": {"summary": "This method failed its comparison with measurements on such contacts. Against published barriers of 12 compound contacts on Si and Ge, half of them sputtered nitrides and most with one reading, it was 0.30 eV off (root mean square). The difference between two contacts was 0.36 eV off, which is worse than the 0.26 eV of predicting none, and had the right sign in only 7 of 18 pairs that differ by 0.2 eV or more. Three of the nitrides, including the worst miss, had an amorphous layer at the interface, which the calculation lacks, but it fails without them too. SiGe and interface energies are unchecked. So these values are this method's, and aren't known to be a real contact's.", "properties": {}}, "notes": ["every interface is clean and at 0 K; the search lets the outer 3 to 4 Å of each crystal mix, which for a reactive metal can take up most or all of the contact, as that may be only 11 Å thick", "the search is short and can miss the lowest arrangement, and the barriers have no image lowering or band bending", "the k-mesh is shifted to leave out the zone's centre, so states at a band's very edge aren't sampled; a negative barrier means that the Fermi level lies in the band, and its size is rough", "VASP supplied the band edges' small steps from the k-mesh to the true extrema, and the spin–orbit shift"], "caution": "Some of these results are doubtful; see the notes after them.", "electron_barrier_eV": 0.59, "hole_barrier_eV": 0.53, "hse06_band_gap_eV": 1.12, "interface_energy_J_per_m2": 0.4, "interface_energy_with_no_reservoir_J_per_m2": 0.69, "values_are": "means over the cells", "cells_without_a_result": 0, "barrier_standard_error_eV": 0.1, "barrier_standard_error_is": "from the 0.14 eV by which such a contact's cells usually scatter", "chemical_potentials_against_the_elements_eV": {"Si": 0.0, "Pd": -0.36, "Te": -0.36}, "cells": [{"contact_face": "(10-10)", "contact_strains_percent": [-2.5, -5.2], "area_angstrom2": 88.8, "formula": "Pd34Si103Te24", "electron_barrier_eV": 0.59, "hole_barrier_eV": 0.52, "interface_energy_J_per_m2": 0.4, "rough_electron_barriers_at_the_semiconductors_upper_and_lower_faces_from_the_field_in_its_middle_eV": [0.54, 0.65], "depth_of_the_deepest_atom_whose_bonding_differs_from_the_bulks_angstrom": 4.1, "k_mesh": [6, 2, 1], "largest_force_eV_per_angstrom": 0.117, "relaxation_settled": true, "thickest_mixed_layer_angstrom": 2.2, "contact_atoms": 58, "contact_atoms_over_3.6_angstrom_from_the_semiconductors": 33, "structure_from_the_learned_potential": {"lattice_angstrom": [[3.846, 3.846, 0.0], [-11.539, 11.539, 0.0], [-0.452, -1.525, 36.956]], "species": ["Te", "Te", "Te", "Te", "Te", "Te", "Te", "Pd", "Pd", "Pd", "Pd", "Te", "Pd", "Si", "Pd", "Si", "Pd", "Si", "Si", "Si", "Si", "Pd", "Pd", "Pd", "Si", "Si", "Si", "Si", "Si", "Si", "Si", "Si", "Si", "Si", "Si", "Si", "Si", "Si", "Si", "Si", "Si", "Si", "Si", "Si", "Si", "Si", "Si", "Si", "Si", "Si", "Si", "Si", "Si", "Si", "Si", "Si", "Si", "Si", "Si", "Si", "Si", "Si", "Si", "Si", "Si", "Si", "Si", "Si", "Si", "Si", "Si", "Si", "Si", "Si", "Si", "Si", "Si", "Si", "Si", "Si", "Si", "Si", "Si", "Si", "Si", "Si", "Si", "Si", "Si", "Si", "Si", "Si", "Si", "Si", "Si", "Si", "Si", "Si", "Si", "Si", "Si", "Si", "Si", "Si", "Si", "Si", "Si", "Si", "Si", "Si", "Si", "Si", "Si", "Si", "Pd", "Si", "Si", "Si", "Si", "Si", "Si", "Pd", "Pd", "Pd", "Pd", "Te", "Pd", "Pd", "Si", "Pd", "Te", "Te", "Te", "Te", "Te", "Te", "Te", "Pd", "Pd", "Pd", "Pd", "Pd", "Pd", "Pd", "Pd", "Te", "Te", "Te", "Te", "Te", "Te", "Te", "Te", "Pd", "Pd", "Pd", "Pd", "Pd", "Pd", "Pd", "Pd"], "cartesian_positions_angstrom": [[-1.871, 3.09, -14.736], [-10.48, 11.692, -14.766], [-4.819, 5.962, -14.559], [-7.957, 8.817, -14.546], [-4.806, 9.279, -13.389], [1.622, 3.419, -13.614], [-1.492, 6.386, -13.049], [1.637, 5.812, -12.294], [-11.528, 11.507, -12.203], [-0.454, 4.089, -12.009], [-3.564, 7.57, -11.829], [-7.382, 11.483, -11.865], [-4.636, 11.495, -11.847], [-0.238, 2.011, -10.923], [-1.065, 7.989, -10.88], [-3.882, 9.544, -10.457], [-6.029, 7.428, -10.696], [-7.447, 13.857, -10.476], [-7.671, 9.353, -10.34], [-3.654, 5.954, -10.16], [-0.045, 5.794, -10.397], [-9.52, 12.798, -10.836], [1.915, 4.002, -10.04], [-2.245, 3.616, -9.972], [-1.897, 9.593, -8.916], [-9.57, 9.632, -8.918], [-5.735, 9.546, -8.955], [-1.781, 5.876, -8.78], [-1.145, 1.936, -8.57], [1.284, 1.891, -8.689], [-5.765, 7.676, -7.507], [-5.784, 11.516, -7.585], [-9.627, 11.499, -7.48], [-1.924, 3.905, -7.47], [1.92, 3.827, -7.477], [-1.919, 7.768, -7.434], [-7.714, 7.688, -6.161], [-7.675, 11.551, -6.155], [-3.838, 3.851, -6.11], [-3.861, 7.69, -6.113], [-11.536, 11.495, -6.112], [0.002, 3.885, -6.116], [-7.693, 9.616, -4.76], [-7.693, 13.462, -4.76], [-3.846, 5.77, -4.76], [-3.846, 9.616, -4.76], [0.0, 1.923, -4.76], [0.0, 5.77, -4.76], [-5.77, 5.77, -3.4], [-5.77, 9.616, -3.4], [-1.923, 1.923, -3.4], [-1.923, 5.77, -3.4], [-9.616, 9.616, -3.4], [-9.616, 13.462, -3.4], [-5.77, 7.693, -2.04], [-5.77, 11.539, -2.04], [-1.923, 3.846, -2.04], [-1.923, 7.693, -2.04], [-9.616, 11.539, -2.04], [1.923, 3.846, -2.04], [-3.846, 3.846, -0.68], [-3.846, 7.693, -0.68], [-11.539, 11.539, -0.68], [0.0, 3.846, -0.68], [-7.693, 7.693, -0.68], [-7.693, 11.539, -0.68], [-3.846, 5.77, 0.68], [-3.846, 9.616, 0.68], [0.0, 1.923, 0.68], [0.0, 5.77, 0.68], [-7.693, 9.616, 0.68], [-7.693, 13.462, 0.68], [-1.923, 1.923, 2.04], [-1.923, 5.77, 2.04], [-9.616, 9.616, 2.04], [-9.616, 13.462, 2.04], [-5.77, 5.77, 2.04], [-5.77, 9.616, 2.04], [-1.923, 3.846, 3.4], [-1.923, 7.693, 3.4], [-9.616, 11.539, 3.4], [1.923, 3.846, 3.4], [-5.77, 7.693, 3.4], [-5.77, 11.539, 3.4], [-11.539, 11.539, 4.76], [0.0, 3.846, 4.76], [-7.693, 7.693, 4.76], [-7.693, 11.539, 4.76], [-3.846, 3.846, 4.76], [-3.846, 7.693, 4.76], [-0.004, 1.928, 6.118], [0.0, 5.772, 6.135], [-7.692, 9.6, 6.106], [-7.726, 13.467, 6.101], [-3.841, 5.77, 6.148], [-3.828, 9.617, 6.137], [-5.798, 13.454, 7.416], [-5.77, 9.582, 7.475], [1.906, 1.955, 7.489], [1.935, 5.747, 7.496], [-1.914, 5.782, 7.527], [-5.759, 5.772, 7.541], [-9.672, 11.524, 8.758], [-5.901, 11.53, 8.746], [-1.818, 3.821, 8.837], [-1.833, 7.706, 8.892], [1.947, 3.856, 8.921], [-5.827, 7.7, 8.9], [-4.009, 11.506, 10.036], [-7.797, 11.545, 10.125], [-3.709, 3.85, 10.192], [-11.47, 11.522, 10.263], [0.026, 3.817, 10.287], [-4.776, 7.68, 11.024], [-2.366, 7.626, 11.19], [-7.855, 9.563, 11.406], [-3.628, 9.735, 11.496], [-0.114, 5.8, 11.59], [-7.737, 13.418, 11.649], [0.31, 1.9, 11.667], [-3.542, 5.535, 11.843], [-9.389, 11.579, 12.283], [-5.745, 9.403, 12.574], [-5.61, 6.337, 12.814], [-5.818, 12.823, 12.981], [2.045, 5.292, 13.094], [2.015, 2.577, 13.194], [-1.724, 5.865, 13.304], [-7.336, 11.027, 13.382], [-3.288, 3.632, 13.456], [-4.144, 10.961, 14.139], [-1.712, 8.181, 14.632], [-7.219, 14.313, 14.698], [0.915, 2.176, 15.847], [-1.996, 4.727, 15.796], [-4.758, 7.758, 15.928], [-7.548, 10.726, 16.004], [-1.566, 2.339, 16.93], [-4.402, 5.262, 16.91], [-6.973, 8.447, 17.33], [-10.039, 11.247, 17.151], [0.287, 4.325, 17.386], [-2.54, 7.181, 17.497], [-5.002, 10.357, 16.84], [-8.115, 13.157, 17.053], [2.834, 3.97, 18.357], [0.018, 6.836, 18.333], [-2.764, 9.795, 18.333], [-5.644, 12.624, 18.356], [-0.531, 3.558, 19.88], [-3.279, 6.453, 20.006], [-6.143, 9.251, 19.863], [-9.095, 12.098, 19.636], [-3.091, 3.89, 20.818], [-5.875, 6.721, 20.897], [-8.567, 9.614, 20.939], [0.026, 1.058, 20.835], [-1.064, 5.744, 21.482], [-3.93, 8.691, 21.421], [-6.75, 11.657, 20.906], [1.951, 3.002, 20.97]]}, "structure_relaxed_in_r2scan": {"lattice_angstrom": [[3.846, 3.846, 0.0], [-11.539, 11.539, 0.0], [-0.415, -1.491, 36.93]], "species": ["Te", "Te", "Te", "Te", "Te", "Te", "Te", "Pd", "Pd", "Pd", "Pd", "Te", "Pd", "Si", "Pd", "Si", "Pd", "Si", "Si", "Si", "Si", "Pd", "Pd", "Pd", "Si", "Si", "Si", "Si", "Si", "Si", "Si", "Si", "Si", "Si", "Si", "Si", "Si", "Si", "Si", "Si", "Si", "Si", "Si", "Si", "Si", "Si", "Si", "Si", "Si", "Si", "Si", "Si", "Si", "Si", "Si", "Si", "Si", "Si", "Si", "Si", "Si", "Si", "Si", "Si", "Si", "Si", "Si", "Si", "Si", "Si", "Si", "Si", "Si", "Si", "Si", "Si", "Si", "Si", "Si", "Si", "Si", "Si", "Si", "Si", "Si", "Si", "Si", "Si", "Si", "Si", "Si", "Si", "Si", "Si", "Si", "Si", "Si", "Si", "Si", "Si", "Si", "Si", "Si", "Si", "Si", "Si", "Si", "Si", "Si", "Si", "Si", "Si", "Si", "Si", "Pd", "Si", "Si", "Si", "Si", "Si", "Si", "Pd", "Pd", "Pd", "Pd", "Te", "Pd", "Pd", "Si", "Pd", "Te", "Te", "Te", "Te", "Te", "Te", "Te", "Pd", "Pd", "Pd", "Pd", "Pd", "Pd", "Pd", "Pd", "Te", "Te", "Te", "Te", "Te", "Te", "Te", "Te", "Pd", "Pd", "Pd", "Pd", "Pd", "Pd", "Pd", "Pd"], "cartesian_positions_angstrom": [[-1.887, 3.117, -14.71], [-10.536, 11.636, -14.788], [-4.905, 5.897, -14.576], [-7.992, 8.785, -14.55], [-4.844, 9.253, -13.306], [1.635, 3.402, -13.637], [-1.604, 6.357, -13.093], [1.63, 5.772, -12.302], [-11.537, 11.503, -12.186], [-0.507, 4.085, -12.064], [-3.512, 7.64, -11.75], [-7.419, 11.515, -11.857], [-4.645, 11.541, -11.853], [-0.262, 2.022, -10.902], [-0.941, 7.958, -10.965], [-3.914, 9.64, -10.421], [-6.026, 7.44, -10.769], [-7.481, 13.843, -10.444], [-7.672, 9.368, -10.321], [-3.625, 5.949, -10.159], [-0.054, 5.759, -10.403], [-9.562, 12.782, -10.815], [1.877, 4.032, -10.01], [-2.219, 3.536, -9.949], [-1.91, 9.587, -8.968], [-9.57, 9.64, -8.911], [-5.753, 9.58, -8.934], [-1.779, 5.852, -8.769], [-1.099, 1.916, -8.512], [1.292, 1.889, -8.663], [-5.741, 7.678, -7.531], [-5.78, 11.531, -7.568], [-9.615, 11.494, -7.472], [-1.914, 3.887, -7.447], [1.921, 3.821, -7.452], [-1.909, 7.768, -7.455], [-7.696, 7.689, -6.167], [-7.669, 11.549, -6.142], [-3.84, 3.853, -6.107], [-3.849, 7.69, -6.12], [-11.526, 11.495, -6.104], [0.012, 3.883, -6.099], [-7.693, 9.616, -4.76], [-7.693, 13.462, -4.76], [-3.846, 5.77, -4.76], [-3.846, 9.616, -4.76], [0.0, 1.923, -4.76], [0.0, 5.77, -4.76], [-5.77, 5.77, -3.4], [-5.77, 9.616, -3.4], [-1.923, 1.923, -3.4], [-1.923, 5.77, -3.4], [-9.616, 9.616, -3.4], [-9.616, 13.462, -3.4], [-5.77, 7.693, -2.04], [-5.77, 11.539, -2.04], [-1.923, 3.846, -2.04], [-1.923, 7.693, -2.04], [-9.616, 11.539, -2.04], [1.923, 3.846, -2.04], [-3.846, 3.846, -0.68], [-3.846, 7.693, -0.68], [-11.539, 11.539, -0.68], [0.0, 3.846, -0.68], [-7.693, 7.693, -0.68], [-7.693, 11.539, -0.68], [-3.846, 5.77, 0.68], [-3.846, 9.616, 0.68], [0.0, 1.923, 0.68], [0.0, 5.77, 0.68], [-7.693, 9.616, 0.68], [-7.693, 13.462, 0.68], [-1.923, 1.923, 2.04], [-1.923, 5.77, 2.04], [-9.616, 9.616, 2.04], [-9.616, 13.462, 2.04], [-5.77, 5.77, 2.04], [-5.77, 9.616, 2.04], [-1.923, 3.846, 3.4], [-1.923, 7.693, 3.4], [-9.616, 11.539, 3.4], [1.923, 3.846, 3.4], [-5.77, 7.693, 3.4], [-5.77, 11.539, 3.4], [-11.539, 11.539, 4.76], [0.0, 3.846, 4.76], [-7.693, 7.693, 4.76], [-7.693, 11.539, 4.76], [-3.846, 3.846, 4.76], [-3.846, 7.693, 4.76], [-0.005, 1.93, 6.119], [-0.002, 5.776, 6.134], [-7.69, 9.602, 6.108], [-7.728, 13.464, 6.104], [-3.842, 5.765, 6.147], [-3.826, 9.619, 6.133], [-5.796, 13.456, 7.416], [-5.764, 9.594, 7.469], [1.901, 1.953, 7.496], [1.928, 5.745, 7.494], [-1.92, 5.785, 7.526], [-5.765, 5.777, 7.541], [-9.688, 11.521, 8.76], [-5.894, 11.535, 8.752], [-1.82, 3.824, 8.824], [-1.829, 7.707, 8.891], [1.935, 3.86, 8.922], [-5.81, 7.711, 8.889], [-3.987, 11.533, 10.035], [-7.803, 11.531, 10.112], [-3.708, 3.847, 10.199], [-11.488, 11.516, 10.271], [0.011, 3.817, 10.293], [-4.738, 7.718, 11.017], [-2.34, 7.656, 11.204], [-7.846, 9.576, 11.412], [-3.596, 9.772, 11.508], [-0.072, 5.798, 11.588], [-7.786, 13.384, 11.605], [0.306, 1.905, 11.672], [-3.53, 5.528, 11.845], [-9.458, 11.581, 12.388], [-5.703, 9.484, 12.533], [-5.569, 6.394, 12.829], [-5.859, 12.795, 12.932], [2.032, 5.318, 13.116], [2.039, 2.582, 13.169], [-1.697, 5.868, 13.289], [-7.367, 11.02, 13.382], [-3.313, 3.66, 13.493], [-4.135, 11.034, 14.158], [-1.736, 8.194, 14.641], [-7.164, 14.375, 14.684], [0.909, 2.11, 15.843], [-1.96, 4.736, 15.798], [-4.726, 7.761, 15.906], [-7.538, 10.722, 15.982], [-1.58, 2.329, 16.925], [-4.384, 5.245, 16.895], [-6.917, 8.441, 17.359], [-9.999, 11.186, 17.205], [0.292, 4.309, 17.369], [-2.524, 7.168, 17.468], [-4.976, 10.383, 16.746], [-8.117, 13.155, 17.017], [2.841, 3.949, 18.362], [0.006, 6.807, 18.32], [-2.77, 9.777, 18.324], [-5.637, 12.588, 18.314], [-0.522, 3.549, 19.881], [-3.298, 6.448, 19.978], [-6.165, 9.218, 19.864], [-9.08, 12.078, 19.617], [-3.08, 3.907, 20.809], [-5.872, 6.684, 20.869], [-8.583, 9.618, 20.891], [0.07, 1.055, 20.835], [-1.064, 5.746, 21.451], [-3.952, 8.656, 21.398], [-6.75, 11.637, 20.876], [1.966, 3.025, 20.908]]}}, {"contact_face": "(0001)", "contact_strains_percent": [6.2, 5.1], "area_angstrom2": 118.4, "formula": "Pd53Si136Te42", "electron_barrier_eV": 0.59, "hole_barrier_eV": 0.53, "interface_energy_J_per_m2": 0.39, "rough_electron_barriers_at_the_semiconductors_upper_and_lower_faces_from_the_field_in_its_middle_eV": [0.47, 0.7], "depth_of_the_deepest_atom_whose_bonding_differs_from_the_bulks_angstrom": 4.1, "k_mesh": [4, 2, 1], "largest_force_eV_per_angstrom": 0.083, "relaxation_settled": true, "thickest_mixed_layer_angstrom": 0.9, "contact_atoms": 95, "contact_atoms_over_3.6_angstrom_from_the_semiconductors": 62, "structure_from_the_learned_potential": {"lattice_angstrom": [[-7.693, 0.0, 0.0], [-3.846, -15.386, 0.0], [-0.83, -7.849, 40.749]], "species": ["Pd", "Pd", "Pd", "Pd", "Pd", "Pd", "Pd", "Te", "Te", "Te", "Te", "Te", "Te", "Te", "Pd", "Pd", "Pd", "Pd", "Pd", "Pd", "Pd", "Pd", "Si", "Si", "Si", "Si", "Si", "Si", "Si", "Si", "Pd", "Si", "Si", "Si", "Si", "Si", "Si", "Si", "Si", "Si", "Si", "Si", "Si", "Si", "Si", "Si", "Si", "Si", "Si", "Si", "Si", "Si", "Si", "Si", "Si", "Si", "Si", "Si", "Si", "Si", "Si", "Si", "Si", "Si", "Si", "Si", "Si", "Si", "Si", "Si", "Si", "Si", "Si", "Si", "Si", "Si", "Si", "Si", "Si", "Si", "Si", "Si", "Si", "Si", "Si", "Si", "Si", "Si", "Si", "Si", "Si", "Si", "Si", "Si", "Si", "Si", "Si", "Si", "Si", "Si", "Si", "Si", "Si", "Si", "Si", "Si", "Si", "Si", "Si", "Si", "Si", "Si", "Si", "Si", "Si", "Si", "Si", "Si", "Si", "Si", "Si", "Si", "Si", "Si", "Si", "Si", "Si", "Si", "Si", "Si", "Si", "Si", "Si", "Si", "Si", "Si", "Si", "Si", "Si", "Si", "Si", "Si", "Si", "Si", "Si", "Si", "Si", "Si", "Si", "Si", "Si", "Pd", "Pd", "Si", "Si", "Si", "Si", "Si", "Si", "Si", "Si", "Pd", "Pd", "Pd", "Pd", "Pd", "Pd", "Pd", "Te", "Te", "Pd", "Te", "Te", "Te", "Te", "Te", "Pd", "Pd", "Pd", "Pd", "Pd", "Pd", "Te", "Te", "Te", "Te", "Te", "Te", "Te", "Pd", "Pd", "Pd", "Pd", "Pd", "Pd", "Pd", "Te", "Te", "Te", "Te", "Te", "Te", "Te", "Pd", "Pd", "Pd", "Pd", "Pd", "Pd", "Pd", "Te", "Te", "Te", "Te", "Te", "Te", "Te", "Pd", "Pd", "Pd", "Pd", "Pd", "Pd", "Pd", "Te", "Te", "Te", "Te", "Te", "Te", "Te"], "cartesian_positions_angstrom": [[-1.165, -3.953, -15.891], [-5.188, -14.917, -15.806], [-4.783, -10.822, -15.578], [-8.915, -8.276, -15.763], [-4.89, -6.245, -15.713], [-9.294, -12.588, -15.582], [-5.157, -1.716, -15.652], [-3.926, -3.968, -14.586], [-7.917, -14.808, -14.515], [-4.021, -8.412, -14.442], [-7.806, -1.701, -14.477], [-4.001, -12.996, -14.153], [-7.98, -6.058, -14.26], [-8.23, -10.574, -14.119], [-5.904, -11.423, -13.084], [-5.553, -15.236, -13.07], [-1.547, -3.792, -13.126], [-5.702, -6.879, -12.96], [-9.474, -7.931, -12.994], [-5.811, -0.721, -12.778], [-5.716, -3.655, -12.576], [-9.836, -10.446, -11.975], [-7.566, -15.277, -11.787], [-3.464, -3.978, -11.74], [-4.101, -11.693, -11.616], [-3.788, -7.648, -11.66], [-7.562, -7.582, -11.597], [-7.626, -11.444, -11.508], [-0.044, -0.179, -11.435], [-7.733, -3.766, -11.342], [-2.373, -1.862, -11.189], [-4.809, -2.011, -11.019], [-3.781, -9.577, -10.3], [-7.747, -13.457, -10.284], [-3.746, -5.771, -10.246], [-7.6, -9.509, -10.209], [-3.899, -13.546, -10.211], [-7.673, -5.762, -10.142], [-7.83, -1.939, -9.885], [-9.647, -13.454, -8.887], [-9.568, -9.571, -8.871], [-5.694, -5.758, -8.878], [-5.83, -13.484, -8.873], [-5.678, -9.633, -8.867], [-5.738, -1.928, -8.854], [-1.897, -5.78, -8.798], [-2.15, -1.919, -8.781], [-9.602, -11.523, -7.524], [-9.612, -15.371, -7.512], [-5.704, -7.689, -7.508], [-5.76, -11.555, -7.505], [-5.739, -3.853, -7.493], [-5.847, -15.379, -7.474], [-1.9, -7.692, -7.451], [-1.972, -3.846, -7.468], [-3.882, 0.01, -6.098], [-7.688, -11.536, -6.137], [-7.647, -7.695, -6.132], [-0.024, -0.006, -6.148], [-3.833, -11.542, -6.14], [-3.822, -7.694, -6.106], [-3.857, -3.852, -6.093], [-7.698, -3.838, -6.141], [-7.693, -13.462, -4.76], [-7.693, -9.616, -4.76], [-7.693, -5.77, -4.76], [-3.846, -13.462, -4.76], [-3.846, -9.616, -4.76], [-3.846, -5.77, -4.76], [-3.846, -1.923, -4.76], [-7.693, -1.923, -4.76], [-1.923, -1.923, -3.4], [-5.77, -13.462, -3.4], [-5.77, -9.616, -3.4], [-5.77, -1.923, -3.4], [-9.616, -13.462, -3.4], [-9.616, -9.616, -3.4], [-1.923, -5.77, -3.4], [-5.77, -5.77, -3.4], [-1.923, 0.0, -2.04], [-5.77, -11.539, -2.04], [-5.77, -7.693, -2.04], [-5.77, 0.0, -2.04], [-9.616, -11.539, -2.04], [-9.616, -7.693, -2.04], [-1.923, -3.846, -2.04], [-5.77, -3.846, -2.04], [-7.693, -3.846, -0.68], [0.0, 0.0, -0.68], [-3.846, -11.539, -0.68], [-3.846, -3.846, -0.68], [-3.846, 0.0, -0.68], [-7.693, -11.539, -0.68], [-7.693, -7.693, -0.68], [-3.846, -7.693, -0.68], [-7.693, -1.923, 0.68], [-3.846, -13.462, 0.68], [-3.846, -9.616, 0.68], [-3.846, -1.923, 0.68], [-7.693, -13.462, 0.68], [-7.693, -9.616, 0.68], [-7.693, -5.77, 0.68], [-3.846, -5.77, 0.68], [-5.77, -5.77, 2.04], [-5.77, -1.923, 2.04], [-9.616, -13.462, 2.04], [-1.923, -5.77, 2.04], [-1.923, -1.923, 2.04], [-5.77, -13.462, 2.04], [-5.77, -9.616, 2.04], [-9.616, -9.616, 2.04], [-5.77, -3.846, 3.4], [-5.77, 0.0, 3.4], [-9.616, -11.539, 3.4], [-1.923, -3.846, 3.4], [-1.923, 0.0, 3.4], [-5.77, -11.539, 3.4], [-5.77, -7.693, 3.4], [-9.616, -7.693, 3.4], [-3.846, -7.693, 4.76], [-3.846, -3.846, 4.76], [-3.846, 0.0, 4.76], [-7.693, -7.693, 4.76], [-7.693, -3.846, 4.76], [0.0, 0.0, 4.76], [-3.846, -11.539, 4.76], [-7.693, -11.539, 4.76], [-3.856, -5.764, 6.132], [-3.886, -1.92, 6.118], [-7.704, -13.476, 6.115], [-7.703, -5.764, 6.133], [-7.704, -1.925, 6.143], [-3.873, -13.463, 6.12], [-3.794, -9.62, 6.116], [-7.647, -9.615, 6.09], [-1.977, -1.906, 7.464], [-5.729, -9.617, 7.451], [-9.535, -9.619, 7.467], [-9.633, -13.491, 7.486], [-5.778, -1.915, 7.543], [-5.803, -13.514, 7.524], [-1.945, -5.727, 7.524], [-5.774, -5.746, 7.524], [-5.713, -11.549, 8.805], [-9.526, -11.556, 8.81], [-9.536, -7.68, 8.822], [-5.762, -7.702, 8.822], [-5.791, -3.839, 8.923], [-1.965, -3.784, 8.905], [-9.78, -15.363, 8.903], [-1.958, -0.043, 8.94], [-7.691, -13.473, 9.42], [-3.777, -5.381, 9.746], [-3.76, -8.531, 10.002], [-3.744, -10.905, 10.055], [-7.55, -10.702, 10.199], [-3.926, -0.556, 10.17], [-7.823, -3.088, 10.224], [-7.652, -8.302, 10.217], [-3.829, -3.001, 10.322], [-0.188, -0.685, 10.377], [-5.615, -11.876, 11.165], [-9.427, -11.724, 11.187], [-1.986, -7.334, 11.182], [-9.739, -14.956, 11.243], [-5.92, -4.128, 11.287], [-5.572, -7.562, 11.194], [-1.954, -2.514, 11.842], [-3.364, -4.78, 12.494], [-3.618, -13.041, 12.581], [-0.593, -0.203, 12.729], [-7.497, -6.42, 12.61], [-3.414, -0.188, 12.723], [-3.684, -8.833, 12.955], [-7.439, -11.022, 13.023], [-7.18, -2.668, 13.205], [-6.136, -13.264, 13.86], [-6.35, -8.578, 13.942], [-5.748, -0.53, 14.098], [-10.036, -11.052, 14.051], [-5.566, -4.728, 14.11], [-2.266, -6.832, 14.122], [-0.793, -0.426, 15.564], [-8.513, -13.696, 15.41], [-4.67, -11.474, 15.567], [-8.726, -4.812, 15.69], [-4.778, -2.612, 15.721], [-8.629, -9.048, 15.519], [-4.804, -6.928, 15.52], [-2.236, -2.586, 16.808], [-6.054, -0.39, 16.903], [-5.988, -13.714, 16.73], [-2.215, -6.978, 16.909], [-6.161, -4.832, 16.858], [-9.83, -11.719, 16.746], [-6.018, -9.356, 16.653], [-3.549, -0.38, 18.094], [-3.601, -13.62, 18.157], [-7.412, -11.415, 18.029], [-3.697, -4.73, 18.208], [-7.621, -2.567, 18.363], [-3.712, -9.113, 18.219], [-7.483, -6.889, 18.229], [-2.574, -2.531, 19.641], [-6.571, -0.372, 19.648], [-6.443, -13.521, 19.539], [-2.668, -6.898, 19.61], [-6.465, -4.734, 19.673], [-10.3, -11.309, 19.434], [-6.372, -9.119, 19.452], [-1.247, -0.378, 20.968], [-8.895, -13.489, 20.74], [-5.017, -11.354, 20.834], [-8.921, -4.709, 20.888], [-5.006, -2.542, 20.908], [-8.815, -9.123, 20.809], [-5.052, -6.907, 20.889], [-2.081, -2.589, 22.471], [-5.789, -0.255, 22.276], [-6.023, -13.525, 22.326], [-2.034, -6.922, 22.264], [-5.792, -4.761, 22.409], [-9.912, -11.311, 22.173], [-6.058, -9.144, 22.255], [-3.436, -0.466, 23.648], [-3.389, -13.68, 23.445], [-7.321, -11.413, 23.504], [-3.292, -4.912, 23.658], [-7.194, -2.816, 23.715], [-3.539, -9.279, 23.486], [-7.319, -7.035, 23.568]]}, "structure_relaxed_in_r2scan": {"lattice_angstrom": [[-7.693, 0.0, 0.0], [-3.846, -15.386, 0.0], [-1.048, -7.726, 40.702]], "species": ["Pd", "Pd", "Pd", "Pd", "Pd", "Pd", "Pd", "Te", "Te", "Te", "Te", "Te", "Te", "Te", "Pd", "Pd", "Pd", "Pd", "Pd", "Pd", "Pd", "Pd", "Si", "Si", "Si", "Si", "Si", "Si", "Si", "Si", "Pd", "Si", "Si", "Si", "Si", "Si", "Si", "Si", "Si", "Si", "Si", "Si", "Si", "Si", "Si", "Si", "Si", "Si", "Si", "Si", "Si", "Si", "Si", "Si", "Si", "Si", "Si", "Si", "Si", "Si", "Si", "Si", "Si", "Si", "Si", "Si", "Si", "Si", "Si", "Si", "Si", "Si", "Si", "Si", "Si", "Si", "Si", "Si", "Si", "Si", "Si", "Si", "Si", "Si", "Si", "Si", "Si", "Si", "Si", "Si", "Si", "Si", "Si", "Si", "Si", "Si", "Si", "Si", "Si", "Si", "Si", "Si", "Si", "Si", "Si", "Si", "Si", "Si", "Si", "Si", "Si", "Si", "Si", "Si", "Si", "Si", "Si", "Si", "Si", "Si", "Si", "Si", "Si", "Si", "Si", "Si", "Si", "Si", "Si", "Si", "Si", "Si", "Si", "Si", "Si", "Si", "Si", "Si", "Si", "Si", "Si", "Si", "Si", "Si", "Si", "Si", "Si", "Si", "Si", "Si", "Si", "Pd", "Pd", "Si", "Si", "Si", "Si", "Si", "Si", "Si", "Si", "Pd", "Pd", "Pd", "Pd", "Pd", "Pd", "Pd", "Te", "Te", "Pd", "Te", "Te", "Te", "Te", "Te", "Pd", "Pd", "Pd", "Pd", "Pd", "Pd", "Te", "Te", "Te", "Te", "Te", "Te", "Te", "Pd", "Pd", "Pd", "Pd", "Pd", "Pd", "Pd", "Te", "Te", "Te", "Te", "Te", "Te", "Te", "Pd", "Pd", "Pd", "Pd", "Pd", "Pd", "Pd", "Te", "Te", "Te", "Te", "Te", "Te", "Te", "Pd", "Pd", "Pd", "Pd", "Pd", "Pd", "Pd", "Te", "Te", "Te", "Te", "Te", "Te", "Te"], "cartesian_positions_angstrom": [[-1.243, -3.962, -15.9], [-5.037, -14.97, -15.74], [-4.732, -10.842, -15.571], [-9.014, -8.246, -15.815], [-5.069, -6.164, -15.651], [-9.297, -12.639, -15.6], [-5.282, -1.665, -15.511], [-3.91, -3.959, -14.586], [-7.878, -14.776, -14.465], [-4.017, -8.394, -14.477], [-7.795, -1.758, -14.373], [-3.936, -12.989, -14.126], [-7.942, -6.063, -14.313], [-8.219, -10.59, -14.186], [-5.87, -11.34, -13.094], [-5.531, -15.286, -13.036], [-1.529, -3.814, -13.091], [-5.724, -6.999, -12.936], [-9.51, -7.846, -13.006], [-5.838, -0.65, -12.745], [-5.74, -3.617, -12.592], [-9.817, -10.428, -12.022], [-7.567, -15.256, -11.78], [-3.49, -3.982, -11.741], [-4.091, -11.687, -11.624], [-3.821, -7.686, -11.653], [-7.606, -7.613, -11.592], [-7.609, -11.449, -11.539], [-0.05, -0.161, -11.388], [-7.721, -3.778, -11.306], [-2.418, -1.879, -11.167], [-4.843, -1.994, -11.02], [-3.757, -9.598, -10.299], [-7.743, -13.439, -10.296], [-3.761, -5.793, -10.269], [-7.622, -9.529, -10.219], [-3.89, -13.525, -10.204], [-7.663, -5.787, -10.144], [-7.845, -1.943, -9.89], [-9.637, -13.445, -8.886], [-9.569, -9.566, -8.859], [-5.693, -5.772, -8.878], [-5.834, -13.482, -8.873], [-5.689, -9.647, -8.885], [-5.76, -1.924, -8.839], [-1.907, -5.783, -8.812], [-2.17, -1.93, -8.765], [-9.602, -11.519, -7.519], [-9.613, -15.36, -7.511], [-5.699, -7.704, -7.517], [-5.76, -11.557, -7.506], [-5.746, -3.864, -7.5], [-5.848, -15.376, -7.474], [-1.898, -7.692, -7.451], [-1.976, -3.86, -7.466], [-3.884, 0.012, -6.096], [-7.688, -11.536, -6.136], [-7.643, -7.695, -6.134], [-0.02, -0.006, -6.147], [-3.834, -11.542, -6.138], [-3.823, -7.694, -6.107], [-3.865, -3.856, -6.092], [-7.696, -3.84, -6.14], [-7.693, -13.462, -4.76], [-7.693, -9.616, -4.76], [-7.693, -5.77, -4.76], [-3.846, -13.462, -4.76], [-3.846, -9.616, -4.76], [-3.846, -5.77, -4.76], [-3.846, -1.923, -4.76], [-7.693, -1.923, -4.76], [-1.923, -1.923, -3.4], [-5.77, -13.462, -3.4], [-5.77, -9.616, -3.4], [-5.77, -1.923, -3.4], [-9.616, -13.462, -3.4], [-9.616, -9.616, -3.4], [-1.923, -5.77, -3.4], [-5.77, -5.77, -3.4], [-1.923, 0.0, -2.04], [-5.77, -11.539, -2.04], [-5.77, -7.693, -2.04], [-5.77, 0.0, -2.04], [-9.616, -11.539, -2.04], [-9.616, -7.693, -2.04], [-1.923, -3.846, -2.04], [-5.77, -3.846, -2.04], [-7.693, -3.846, -0.68], [0.0, 0.0, -0.68], [-3.846, -11.539, -0.68], [-3.846, -3.846, -0.68], [-3.846, 0.0, -0.68], [-7.693, -11.539, -0.68], [-7.693, -7.693, -0.68], [-3.846, -7.693, -0.68], [-7.693, -1.923, 0.68], [-3.846, -13.462, 0.68], [-3.846, -9.616, 0.68], [-3.846, -1.923, 0.68], [-7.693, -13.462, 0.68], [-7.693, -9.616, 0.68], [-7.693, -5.77, 0.68], [-3.846, -5.77, 0.68], [-5.77, -5.77, 2.04], [-5.77, -1.923, 2.04], [-9.616, -13.462, 2.04], [-1.923, -5.77, 2.04], [-1.923, -1.923, 2.04], [-5.77, -13.462, 2.04], [-5.77, -9.616, 2.04], [-9.616, -9.616, 2.04], [-5.77, -3.846, 3.4], [-5.77, 0.0, 3.4], [-9.616, -11.539, 3.4], [-1.923, -3.846, 3.4], [-1.923, 0.0, 3.4], [-5.77, -11.539, 3.4], [-5.77, -7.693, 3.4], [-9.616, -7.693, 3.4], [-3.846, -7.693, 4.76], [-3.846, -3.846, 4.76], [-3.846, 0.0, 4.76], [-7.693, -7.693, 4.76], [-7.693, -3.846, 4.76], [0.0, 0.0, 4.76], [-3.846, -11.539, 4.76], [-7.693, -11.539, 4.76], [-3.852, -5.76, 6.138], [-3.88, -1.925, 6.126], [-7.71, -13.478, 6.123], [-7.704, -5.76, 6.142], [-7.712, -1.928, 6.13], [-3.878, -13.465, 6.121], [-3.798, -9.623, 6.121], [-7.648, -9.613, 6.089], [-1.958, -1.934, 7.471], [-5.736, -9.616, 7.455], [-9.532, -9.63, 7.46], [-9.648, -13.494, 7.482], [-5.799, -1.929, 7.515], [-5.8, -13.511, 7.523], [-1.942, -5.715, 7.538], [-5.772, -5.738, 7.523], [-5.695, -11.528, 8.812], [-9.531, -11.558, 8.802], [-9.54, -7.69, 8.802], [-5.746, -7.695, 8.815], [-5.801, -3.824, 8.912], [-1.982, -3.796, 8.955], [-9.773, -15.387, 8.867], [-1.953, -0.047, 8.906], [-7.628, -13.01, 9.387], [-3.782, -5.411, 9.931], [-3.748, -8.513, 10.0], [-3.741, -10.878, 9.966], [-7.52, -10.682, 10.308], [-3.914, -0.566, 10.095], [-7.819, -3.031, 10.193], [-7.637, -8.305, 10.138], [-3.87, -2.987, 10.227], [-0.127, -0.625, 10.278], [-5.527, -11.791, 11.222], [-9.484, -11.645, 11.213], [-1.933, -7.408, 11.19], [-9.615, -14.908, 11.223], [-5.913, -4.042, 11.288], [-5.575, -7.609, 11.198], [-2.028, -2.466, 11.821], [-3.384, -4.695, 12.554], [-3.587, -13.025, 12.62], [-0.564, -0.17, 12.602], [-7.481, -6.394, 12.59], [-3.436, -0.153, 12.72], [-3.66, -8.787, 12.929], [-7.448, -10.966, 13.039], [-7.24, -2.63, 13.17], [-6.151, -13.233, 13.813], [-6.348, -8.535, 13.928], [-5.765, -0.55, 14.114], [-10.036, -11.003, 14.081], [-5.597, -4.661, 14.09], [-2.234, -6.783, 14.108], [-0.678, -0.291, 15.54], [-8.5, -13.638, 15.427], [-4.653, -11.365, 15.583], [-8.756, -4.758, 15.7], [-4.754, -2.58, 15.718], [-8.634, -8.939, 15.509], [-4.768, -6.85, 15.479], [-2.183, -2.419, 16.668], [-5.94, -0.256, 16.921], [-5.895, -13.604, 16.686], [-2.235, -6.86, 16.936], [-6.171, -4.777, 16.837], [-9.866, -11.621, 16.81], [-6.04, -9.16, 16.673], [-3.462, -0.3, 18.031], [-3.527, -13.633, 18.232], [-7.351, -11.381, 17.904], [-3.804, -4.814, 18.301], [-7.662, -2.687, 18.257], [-3.684, -9.144, 18.148], [-7.37, -6.967, 18.105], [-2.557, -2.562, 19.543], [-6.63, -0.606, 19.573], [-6.444, -13.462, 19.459], [-2.778, -7.014, 19.626], [-6.402, -4.945, 19.682], [-10.347, -11.345, 19.53], [-6.325, -9.21, 19.516], [-1.219, -0.535, 20.944], [-8.731, -13.373, 20.855], [-5.053, -11.45, 20.833], [-8.893, -4.855, 20.806], [-5.01, -2.503, 20.828], [-8.81, -9.105, 20.65], [-5.065, -7.023, 21.03], [-2.067, -2.692, 22.375], [-5.792, -0.168, 22.142], [-6.095, -13.664, 22.241], [-1.97, -6.985, 22.241], [-5.727, -4.689, 22.384], [-9.567, -11.148, 22.165], [-5.913, -9.316, 22.354], [-3.565, -0.469, 23.599], [-3.539, -13.797, 23.496], [-7.33, -11.467, 23.641], [-3.302, -4.921, 23.596], [-7.321, -2.833, 23.649], [-3.381, -9.312, 23.447], [-7.392, -7.166, 23.663]]}}], "notes_on_the_results": {"notes": ["in 1 of its 2 cells the two crystals have mixed, so the interface isn't abrupt: the barrier there is that of the mixed layer found, and not of the contact's own crystal and face, and the interface energy includes the heat of that reaction, as far as this thin cell and short search let it go", "the search could add or remove atoms at the chemical potentials given, as if from a reservoir, and the interface energy includes what that gained; had the two crystals been their only source, with pure elements left over, the same cells would give 0.69 J/m², or less if those elements reacted in turn"]}, "run_times": ["structure search with the learned potential PET-MAD, 2 runs (161 to 231 atoms): 728 to 851 s each on 16 vCPUs (AMD EPYC, Intel Xeon).", "r²SCAN relaxation in our DFT code (161 atoms): 324 s on 16 vCPUs (AMD EPYC).", "r²SCAN single point in our DFT code (161 atoms): 699 s on 16 vCPUs (AMD EPYC).", "r²SCAN relaxation in our DFT code (231 atoms): 504 s on 60 vCPUs (Intel Xeon).", "r²SCAN single point in our DFT code (231 atoms): 169 s on 60 vCPUs (AMD EPYC)."]}